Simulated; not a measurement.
{"formula": "BaCe2FeS5", "space_group": "I4/mcm", "property": "refractive index and optical absorption", "method": {"name": "r²SCAN by independent particles, moved to HSE06's gap, without excitons, local fields, phonons or spin–orbit coupling", "program": "dft", "known_error": "We have no test on magnets, and in our tests on 54 other crystals with direct gaps over 1.2 eV, it missed the refractive index measured below the gap by 3% on average."}, "notes": ["Spin–orbit coupling, which is left out, splits a partly filled f shell, and may change the gap and this spectrum markedly.", "HSE06 can open a false gap in a magnetic chalcogenide, pnictide or intermetallic compound of V, Cr, Fe, Co or Ni that is really a metal, or make a real gap far too wide: in one of our tests three times the measured one.", "The onsets share the error of HSE06's gap. In our tests on 44 magnetic insulators of 3d metals, HSE06 missed the measured gap, mostly an edge of absorption, by 0.7 eV on average, and was usually too wide.", "Coordinates of k are in the reciprocal axes of the conventional cell.", "The remaining notes are on the crystal's structure and ground state.", "r²SCAN leaves the 4f electron of trivalent Ce at the Fermi level, which can make an insulator a metal. A partly filled 4f shell has several states in r²SCAN, and a calculation can end in one that is up to 0.1 eV per atom above the lowest.", "Beside the open 4f shell of trivalent Ce, Eu or Yb, the gap in r²SCAN usually opens at the 4f levels, and was 4 to 8 times too narrow in our tests on five oxides.", "r²SCAN can choose the wrong magnetic order, or give one to a crystal that really has none."], "caution": "Some of these results are doubtful; see the notes after them.", "structure": {"cell": {"a": 7.925, "c": 13.558}, "sites": [["Ba", "4a", 0, 0, 0.25], ["Ce", "8h", 0.1622, 0.6622, 0], ["Fe", "4b", 0, 0.5, 0.25], ["S", "4c", 0, 0, 0], ["S", "16l", 0.149, 0.649, 0.3638]], "relaxed_in": "r²SCAN", "starting_structure": "a calculated one from the Materials Project"}, "values": {"refractive_index_at_long_wavelengths": 2.61, "electronic_permittivity": 6.8, "refractive_index_at_589_nm": 3.16, "refractive_index_at_589_nm_by_polarisation": {"across c": 2.86, "along c": 3.69}, "birefringence_at_long_wavelengths": 0.259, "birefringence_at_589_nm": 0.84, "abbe_number": null, "onset_of_direct_absorption_at_1_per_μm_eV": 2.28, "onset_above_band_gap_eV": 0.29, "onset_of_direct_absorption_at_10_per_μm_eV": 2.3, "direct_absorption_at_589_nm_per_μm": 0, "efficiency_of_an_ideal_solar_cell_0.5_μm_thick_by_direct_absorption_percent": 14.3}, "ground_state": {"method": "r²SCAN", "program": "dft", "energy_above_hull_meV_per_atom": 6, "magnetic_order": "ferromagnetic", "kind_of_order_is_decided_in_this_method": false}, "notes_on_the_results": {"notes": ["Every transition is moved up by 1.71 eV, which makes the least direct gap 2.28 eV, as in HSE06. The band gap in HSE06 is 1.99 eV, and without a phonon or the flip of a spin nothing is absorbed between the two.", "The transition across r²SCAN's least direct gap, at the zone-boundary point k = (0, 0, 1), is weak: its Kane energy 2|p|²/m is 0.09 eV, as a mean over polarisations (0.14 across c and 0.00 along c). That is summed over the 2 transitions within about 0.03 eV of the lowest. The first transition at that point whose mean Kane energy is 1 eV or more lies 2.06 eV higher. But absorption is strong just above that gap, so the transition across the least direct gap doesn't describe the edge.", "Up to 9 eV, the mean ε₂, smoothed, has peaks of 9.1 at 2.5 eV and 8.7 at 7.5 eV.", "The mean index doesn't rise from 656 nm to 486, where it is 2.93 and 2.35, so it has no Abbe number.", "Sunlight (AM1.5G) offers 14.9 mA/cm² above the band gap of 1.99 eV, of which a film 500 nm thick on a mirror, with no reflection at its front, absorbs 9.3 by direct transitions. With only the radiative loss of a perfect absorber with that gap, a film's efficiency would be 14.3%. That is as uncertain as the absorption near the edge.", "The shift exceeds the gap that it corrects, so the strength of the absorption near the edge is uncertain. Where that absorption is strong, the index is uncertain too, even at long wavelengths. In a magnet one shift for all transitions is crude, and those within an ion's own shell, which colour many such crystals, are missing. Its magnetic order, with its orbitals, has less symmetry than the given structure, and so adds to any difference between polarisations. Domains, or warmth, would average that part out. r²SCAN misplaces the f levels of Ce, so the transitions from or to them are unreliable.", "The order of its spins splits polarisations that the given structure makes alike, so the spread of the onsets is unsure, and the birefringence may owe something to that order.", "The remaining notes are on the crystal's structure and ground state.", "The magnetic order is undecided, since an order that lay near or below parallel spins in rougher runs has no final run on this structure.", "A distortion to a lower symmetry shifts atoms by up to 0.05 Å, which is averaged out in the structure that is given."]}, "run_times": {"this_property": ["HSE06 single point with band energies, 2 runs (18 atoms, 16 k-points, bands at 8 k-points, spin-polarised): 57 to 83 min each on 16 vCPUs (AMD EPYC).", "PBEsol+U single point, with its SCF unconverged (18 atoms, 8 k-points, spin-polarised): 3.6 min on 16 vCPUs (AMD EPYC).", "PBEsol+U single point, with its SCF unconverged (18 atoms, 8 k-points, spin-polarised): 9.1 min on 4 vCPUs (AMD EPYC).", "PBEsol+U single point, 2 runs (18 atoms, 8 k-points, spin-polarised): 3.9 to 12 min each on 4 vCPUs (AMD EPYC).", "PBEsol+U search for the lowest filling of the orbitals (18 atoms, 8 k-points, spin-polarised, light settings): 14 min on 4 vCPUs (AMD EPYC).", "r²SCAN single point with independent-particle optics, with its SCF unconverged (18 atoms, 128 k-points, 147 empty bands, spin-polarised): 15 min on 16 vCPUs (AMD EPYC).", "r²SCAN single point with independent-particle optics, 2 runs (18 atoms, 128 k-points, spin-polarised): 8.7 min (1 k-point for the optics, 95 empty bands) and 27 min (147 empty bands) on 32 vCPUs (AMD EPYC).", "Together these used 64 vCPU-hours."]}}